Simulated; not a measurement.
{"fragment": "CH3C(C)C(C)CH3", "formula": "C6H6", "face": "CsCl-type RuSi(110)", "about": "Part of a network of reactions for the thermal atomic layer deposition of RuSi on itself. The slab was cut from the crystal at rev-vdW-DF2's lattice (a = 2.931 Å), and is 6.3 Å thick, with its lowest 50% of atoms held and Ru and Si outermost. In rev-vdW-DF2 it had the lowest surface energy of 8 endings of 5 low-index faces that aren't polar, each in its smallest cell, at chemical potentials midway between those of the film's equilibria with its two neighbouring solids. In rev-vdW-DF2's tests of this slab with Cl, CO and an adatom, a finer k-mesh than the energies' moved an energy of adsorption by up to 0.03 eV (1.5%), a wider cell (where the site was the same) by 0.02 eV (1.1%), and more held layers by 0.04 eV (2.2%), where the percentages are of those energies' mean size. The film is taken to be this form of the crystal, though it may grow in another, or be amorphous.", "method": "Plane-wave PAW DFT. rev-vdW-DF2 made the structures and vibrations, from starts that learned potentials proposed, and r²SCAN+rVV10, optB88-vdW and RPBE are single points on those structures. optB88-vdW is close kin to rev-vdW-DF2, so their agreement shows little, and RPBE has no dispersion, so it binds large fragments too weakly. A star marks what is adsorbed. Each fragment is alone in its cell on a clean face, where a film that grows is crowded and rough. Energies are electronic, with no zero-point energy unless they say so. The slab is Ru32Si32, with its lowest 32 atoms held, in a cell of 0.97 nm² by 25 Å, with a dipole correction. Its k-mesh is 2×2 shifted for structures and 3×3 for energies, which are extrapolated from a Gaussian smearing of 0.2 eV. Each energy had a search for lower electronic states. rev-vdW-DF2's also tested for a magnet, and the other methods have spin only where it found one. Free molecules and solids were relaxed in rev-vdW-DF2 too, in cells and meshes of their own, and each method has one cutoff for them and the slab. Atoms count as bonded within 1.22 times the sum of their covalent radii plus 0.1 Å, and hollows of different stacking aren't told apart. Wavenumbers are with the slab held still, so by the reduced mass the stretch of a bond to one of its atoms is too low, by up to about half where that atom is much the lighter.", "search": "The learned potential PET-MAD relaxed 112 starts, which were made by docking it at random sites. It then tried 96 changes to the lowest. Another learned potential relaxed 144 more starts. DFT relaxed 4 of the proposed structures.", "known_errors": ["Against 9 binding energies of H, O and small molecules on Ru, Rh and Ir, derived from measurements, the mean absolute error was 0.33 eV (29% of the mean size) in rev-vdW-DF2, 0.49 (43%) in r²SCAN+rVV10, 0.33 (29%) in optB88-vdW and 0.29 (25%) in RPBE. In rev-vdW-DF2, all of them were too strong. RPBE's error is mostly that of NH₃ and two alkanes, which it binds too weakly or not at all. In rev-vdW-DF2, 7 differences between them of over 0.2 eV (0.61 on average) were 25% off, and 100% had the right sign. So rev-vdW-DF2 missed our pass mark (0.2 eV and 25%, with differences under 50% off and 85% right in sign). Trends between faces are barely tested. No measured case had a halogen, a precursor or a large ligand, or was on Mo or a compound.", "A random 75 early fragments were searched again, about three times as hard and from another seed. In rev-vdW-DF2 that found a state over 0.1 eV lower (3% of a mean formation energy) in 6 of them, by at most 0.8 eV. The larger ones among them had had about 50 to 65 starts on PET-MAD, where later ones have 112."], "first_starts_that_became_something_else_on_PET-MAD": {"cyclo[C(CH3)C(CH3)CC]*": 2, "cyclo[C(C)(CH3)C(CH3)C]*": 2}, "formation_energy_eV": {"reaction": "6 CH4(g) → CH3C(C)C(C)CH3* + 9 H2(g)", "rev-vdW-DF2": 6.13, "r²SCAN+rVV10": 6.86, "optB88-vdW": 6.21, "RPBE": 8.3, "range": "2.17 eV, 32% of their mean size (0.73 eV without RPBE)", "signs": "agree"}, "in_rev-vdW-DF2": {"bonded": "C to 2 Ru and 1 Si (×2); C to 1 Ru (×2)", "bonds_to_the_slab_Å": {"C1–Si(s)": [1.82], "C1–Ru(s)": [2.1, 2.13], "C2–Ru(s)": [2.31], "C7–Ru(s)": [2.31], "C8–Si(s)": [1.82], "C8–Ru(s)": [2.1, 2.13]}, "own_bonds_Å": {"C1–C2": 1.43, "C2–C3": 1.51, "C2–C7": 1.44, "C7–C8": 1.43, "C7–C9": 1.51}, "bader_charge_e": -1.95, "bader_charges_e": {"C1": -1.04, "C2": -0.03, "C3": 0.02, "C7": -0.03, "C8": -1.04, "C9": 0.02}, "work_function_eV": {"clean": 5.14, "with_it": 4.24}, "d_band_centre_of_the_bonded_atoms_when_clean_eV": -1.33, "largest_move_of_a_slab_atom_Å": 0.29, "wavenumbers_cm-1": "103 112 146 168 196 300 304 331 394 468 496 551 578 585 655 818 979 986 992 1006 1076 1248 1299 1329 1345 1356 1414 1426 1427 1441 2933 2934 2987 2989 3037 3038", "poses_and_their_eV_above_it_on_the_structures_mesh": [["C to 2 Ru and 1 Si (×2); C to 1 Ru (×2)", 0.0], ["C to 2 Ru and 1 Si (×2); C to 1 Ru (×2)", 0.29], ["C to 2 Ru and 1 Si (×2)", 0.45], ["C to 2 Ru and 2 Si (×2)", 1.11]], "structure_Å": "C1 0.00 0.00 1.08; C2 0.94 0.24 2.14; C3 1.17 -0.81 3.19; H4 0.94 -0.40 4.19; H5 2.21 -1.16 3.21; H6 0.52 -1.68 3.01; C7 1.77 1.42 2.14; C8 1.69 2.38 1.08; C9 2.84 1.56 3.19; H10 3.44 2.45 3.00; H11 3.51 0.68 3.22; H12 2.37 1.64 4.19; Si(s) -1.19 0.88 0.02; Ru(s) 1.76 0.55 0.00; Ru(s) -0.03 -1.73 -0.10; Si(s) 0.46 3.21 0.02; Ru(s) 3.31 2.99 -0.10"}, "run_times": ["a search for a fragment's poses with the learned potential PET-MAD (76 atoms): 318 s on 16 vCPUs (AMD EPYC).", "relaxations with a learned potential, and not DFT (76 atoms): 20 s on one shared H100.", "rev-vdW-DF2 relaxation of a slab, 5 runs (64 to 76 atoms): 22 to 172 s each on 16 vCPUs (AMD EPYC, Intel Xeon).", "rev-vdW-DF2 single point on a slab, with a search for lower electronic states, 3 runs (64 to 76 atoms): 13 to 234 s each on 16 vCPUs (AMD EPYC).", "r²SCAN+rVV10 single point on a slab, with a search for lower electronic states, 2 runs (64 to 76 atoms): 79 to 148 s each on 16 vCPUs (AMD EPYC, Intel Xeon).", "optB88-vdW single point on a slab, with a search for lower electronic states, 2 runs (64 to 76 atoms): 22 to 28 s each on 16 vCPUs (AMD EPYC).", "RPBE single point on a slab, with a search for lower electronic states, 2 runs (64 to 76 atoms): 19 to 37 s each on 16 vCPUs (AMD EPYC).", "rev-vdW-DF2 force constants of an adsorbate by finite differences in the DFT code, 2 runs (76 atoms): 319 to 387 s each on 16 vCPUs (AMD EPYC)."]}